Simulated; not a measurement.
{"title": "Dissociative adsorption, on bare Co(0001): GeH₄ dissociates at its bond to H", "sort": "dissociative adsorption", "process": "Steps of this sort occur in chemical vapour and atomic layer deposition. These molecules and this surface are one of many combinations that were calculated for comparison, and need not be a working process.", "equation": "GeH₄ → GeH₃* + H*", "notation": "A star marks what is bound to the surface.", "surface": "bare Co(0001)", "molecules": ["GeH₄, germane"], "series": [{"series": "on several surfaces: GeH₄ dissociates at its bond to H", "what_changes": "the surface", "here": "bare Co(0001)"}, {"series": "on bare Co(0001): MH₄ dissociates at its bond to H", "what_changes": "the central atom M", "here": "Ge"}], "method": {"slab": "The slab was cut from the bulk crystal, with 4 atomic layers. The lowest 2 are held at the bulk's places. The cell has r²SCAN+rVV10's own lattice constants. For this record DFT relaxed all but the 32 held atoms of the slab's 64 (Co₆₄), in a periodic cell of 9.85 by 9.85 Å at 120° (0.84 nm²) that is 25 Å high.", "dft": "Plane-wave PAW DFT in our DFT code, with a cutoff of 510 eV (around which the plane waves fade out), a 3×3 mesh of k-points shifted from Γ by 0.5 and 0.5 of a step, Gaussian smearing of 0.2 eV and a dipole correction. Each gas is one molecule in a box, at the same cutoff. Structures were converged on r²SCAN+rVV10's own forces, to 0.03 eV/Å unless a doubt says otherwise, by our optimiser, in which a learned potential only chooses the next point. Each energy is then a single point with a search for lower electronic states, magnetic ones included. That search keeps the metal's magnetic order.", "search": "Paths were searched with the potential PET-OMat (PET-OMat-S 1.0, learned from PBE with spin), with D3(BJ) added. From 6 choices of reacting atoms it relaxed 160 poses with the bonds half made, tried to climb from 23 of them to saddles, and drove the bonds from 20 other starts, and found 20 paths, repeats included. The choices were of these sorts: over one Co atom; with the molecule's Ge brought to a Co atom bonded to nine Co, and its H to a Co atom bonded to nine Co; with only the ligand brought to a Co atom bonded to nine Co. A second learned potential made 81 further searches for saddles and relaxed 200 poses of the adsorbed gas. One of the lowest paths was then tried in DFT. A lower path, or another reaction altogether, may exist. Any barrier between the gas and the path's start wasn't searched for in DFT.", "zero_point_terms": "They are harmonic, from the vibrations of 6 atoms at and around the reacting bonds, with all the others held. Each is for r²SCAN+rVV10's own states, and needn't suit a method whose value is between others."}, "known_errors": ["This sort of step missed our check against measurements. Against 10 barriers from the gas to the dissociation of H₂, CH₄ and NH₃ on elemental metals, derived from experiments, r²SCAN+rVV10 was off by 0.34 eV on average (55% of their mean size), and too low in 9. Of 24 differences over 0.3 eV between those cases, r²SCAN+rVV10 had the right sign in 24, and was off by 0.26 eV (35%) on average. Most of the references are for a rigid face, where ours relaxes. That of H₂ on Ru is on the way in from the gas, where ours is a later saddle. No precursor was checked.", "In 97 random steps of this kind, searched with one potential, a second search with twice the tries found a path more than 0.1 eV lower, or one with no barrier, in 16, where barriers averaged 0.9 eV. Three slower ones hadn't ended, and neither search can find a mechanism that wasn't among its routes.", "On our structures, mostly of non-metals, VASP's single points repeated 133 of r²SCAN+rVV10's barriers to 0.008 eV on average (1% of their mean size), and 159 reaction energies to 0.012 eV (1%). A finer k-mesh moved such values by under 0.01 eV on average (under 1%), and by 0.17 eV at most.", "Energies are electronic ones, extrapolated to no smearing, with no zero-point, thermal or entropy terms and no spin–orbit coupling. They hold for this slab and coverage, and the slab's size wasn't varied for this case."], "reacting_bonds": {"site_and_mechanism": "over one Co atom", "bonds_to_break": ["Ge65–H66"], "pairs_that_the_search_drew_together": ["Ge65–Co52", "H66–Co52"]}, "outcome": "No barrier was found along this path. DFT followed it downhill to the reacted state. It starts 0.21 eV below the reactants apart, with the gas's nearest atom 3.1 Å from one of the surface's.", "values": [{"quantity": "barrier from the path's start to its end", "definition": "No saddle was found, in r²SCAN+rVV10. The other methods didn't test that.", "eV": {"r²SCAN+rVV10": 0.0}}, {"quantity": "reaction energy", "definition": "The energy of the path's end less that of the reactants apart. It's negative where the step releases energy. The product is the minimum in which this path ends, and may not be the lowest.", "eV": {"r²SCAN+rVV10": -1.96, "rev-vdW-DF2": -1.82, "RPBE": -1.03}, "zero_point_term_to_add_eV": {"r²SCAN+rVV10": -0.05}}], "states": {"about": "All of these are r²SCAN+rVV10's, unless a key names another method. An atom's number is its place in the cell, and a bonded neighbour is any atom within about 1.3 times the sum of the covalent radii, which at a saddle can be a mere contact. Energies count from the surface before the step, with any arriving gas far away. Stiff vibrations are the harmonic ones above 1300 cm⁻¹, of the atoms around the reacting bonds alone. Atoms' moments are Hirshfeld's. Where a molecule has no bound empty level, its LUMO is a state of its box. A d band's centre is taken from 10 eV below the Fermi level to 5 eV above. The dipole is the whole cell's, and is positive where its positive end is on top.", "in_order": [{"state": "the surface before the step", "is": "a minimum", "bonded_neighbours_Å": {"Co52": "9 Co at 2.39 to 2.46"}, "bader_charges_e": {"Co52": -0.02}, "moments_muB": {"cell": 114.57, "Co52": 1.8}, "work_function_eV": 5.11, "d_band_centres_from_the_fermi_level_eV": {"Co52": -1.72}, "cell's_moment_by_method_muB": {"r²SCAN+rVV10": 114.6, "rev-vdW-DF2": 106.6, "RPBE": 107.5}, "dipole_e_Å": 0.02}, {"state": "the arriving gas", "is": "a molecule of GeH₄", "lengths_Å": {"Ge65–H66": 1.52}, "stiff_vibrations_per_cm": [2165, 2174, 2175, 2175], "bonded_neighbours_Å": {"Ge65": "H67 1.52, H69 1.52, H68 1.52, H66 1.52", "H66": "Ge65 1.52"}, "bader_charges_e": {"Ge65": 1.32, "H66": -0.33}, "homo_lumo_gap_eV": {"r²SCAN+rVV10": 8.5}}, {"state": "the path's start", "is": "no minimum, but the point from which DFT's free relaxation began, as the potential's search placed it", "energy_eV": -0.21, "lengths_Å": {"Ge65–H66": 1.53, "Ge65–Co52": 4.13, "H66–Co52": 3.11}}, {"state": "the path's end", "is": "a minimum", "energy_eV": -1.96, "lengths_Å": {"Ge65–H66": 3.03, "Ge65–Co52": 2.42, "H66–Co52": 1.7}, "stiff_vibrations_per_cm": [1451, 2019, 2089], "bonded_neighbours_Å": {"Co52": "H66 1.70, Ge65 2.42, 9 Co at 2.45 to 2.55", "Ge65": "H68 1.53, H67 1.55, H69 1.78, Co53 2.36, Co52 2.42, Co56 2.61", "H66": "Co52 1.70, Co63 1.74, Co64 1.74"}, "bader_charges_e": {"Co52": 0.02, "Ge65": 0.77, "H66": -0.34, "sum over the atoms from the gas": -0.48}, "moments_muB": {"cell": 114.26, "Co52": 1.52, "Ge65": -0.03, "H66": -0.01}, "work_function_eV": 4.77, "dipole_e_Å": 0.17, "other_bonds_since_the_reactants": "Co53–Ge65, Co53–H69, Co56–Ge65, Co63–H66 and Co64–H66 formed"}]}, "structures": {"about": "Positions in Å of the reacting groups and the atoms that hold them, with the vacuum along +z. The slab is periodic in its plane, so two bonded atoms may be printed a cell apart. The minima and saddles are r²SCAN+rVV10's.", "the path's start": "Co52 -2.47 7.11 11.99; Co53 -1.23 9.24 11.98; Co56 0.00 7.11 11.98; Co63 -3.70 4.98 11.98; Co64 -4.93 7.11 11.98; Ge65 -2.25 7.31 16.11; H66 -3.12 6.71 15.01; H67 -1.82 6.21 17.07; H68 -3.05 8.36 16.87; H69 -1.03 7.95 15.48", "the path's end": "Co52 -2.46 7.08 12.09; Co53 -1.22 9.31 12.08; Co56 0.00 7.08 12.02; Co63 -3.70 4.97 12.01; Co64 -4.93 7.11 12.01; Ge65 -1.37 8.01 14.04; H66 -3.71 6.39 13.01; H67 -0.05 7.60 14.74; H68 -2.39 8.20 15.16; H69 -0.98 9.70 13.65"}, "run_times": ["search for the step's paths with the learned potential PET-OMat and D3(BJ) (69 atoms): 381 s on 16 vCPUs (Intel Xeon).", "first guesses at the step's saddles with the learned potential PET-OMat and D3(BJ) (69 atoms): 141 s on 16 vCPUs (AMD EPYC).", "searches for saddles and their ends with a learned potential, and not DFT, 2 runs (69 atoms): 23 to 25 s each on one shared H100.", "relaxations with a learned potential, and not DFT, 2 runs (69 atoms): 45 to 67 s each on one shared H100.", "checks of the proposed structures with the learned potential PET-OMat and D3(BJ), 2 runs (69 atoms): 16 to 26 s each on 8 vCPUs (Intel Xeon).", "r²SCAN+rVV10 relaxation in our DFT code, with the learned potential PET-OMat choosing the steps, 3 runs (64 to 69 atoms): 420 to 4,868 s each on 16 vCPUs (AMD EPYC, Intel Xeon).", "r²SCAN+rVV10 single point in our DFT code, with a search for lower electronic states, 5 runs (64 to 69 atoms): 271 to 576 s each on 16 vCPUs (AMD EPYC, AMD EPYC 9755, Intel Xeon).", "r²SCAN+rVV10 relaxation of a molecule in our DFT code, with the learned potential PET-MAD choosing the steps (5 atoms): 17 s on 8 vCPUs (AMD EPYC).", "r²SCAN+rVV10 single point of a molecule in our DFT code, with a search for lower electronic states (5 atoms): 27 s on 8 vCPUs (AMD EPYC).", "r²SCAN+rVV10 search for saddles and their ends in our DFT code, with the learned potential PET-OMat choosing the steps (69 atoms): 1,509 s on 16 vCPUs (Intel Xeon).", "search for the lowest product with the learned potential PET-OMat and D3(BJ) (69 atoms): 110 s on 16 vCPUs (AMD EPYC).", "rev-vdW-DF2 single point of a molecule in our DFT code, with a search for lower electronic states (5 atoms): 29 s on 8 vCPUs (AMD EPYC 9755).", "RPBE single point of a molecule in our DFT code, with a search for lower electronic states (5 atoms): 15 s on 8 vCPUs (AMD EPYC 9755).", "rev-vdW-DF2 single point in our DFT code, with a search for lower electronic states, 2 runs (64 to 69 atoms): 182 to 199 s each on 16 vCPUs (AMD EPYC).", "RPBE single point in our DFT code, with a search for lower electronic states, 2 runs (64 to 69 atoms): 207 to 317 s each on 16 vCPUs (AMD EPYC, Intel Xeon).", "r²SCAN+rVV10 force constants by finite differences in our DFT code, 2 runs (64 to 69 atoms): 663 to 2,074 s each on 16 vCPUs (AMD EPYC, Intel Xeon).", "r²SCAN+rVV10 force constants by finite differences in our DFT code (5 atoms): 134 s on 8 vCPUs (AMD EPYC 9755)."]}